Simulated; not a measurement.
{"subject": "Segregation of C in place of Si to the coincidence interface of Si-terminated CoSi2(111) with Si-terminated 3C-SiC(111)", "series": ["Guests in place of Si at the coincidence interface of Si-terminated CoSi2(111) with Si-terminated 3C-SiC(111), in which the guest changes", "C in place of Si at the interfaces of CoSi2 (fluorite), in which the other material or the faces that meet changes"], "method": "Plane-wave PAW r²SCAN, at a cutoff of 510 eV, with no spin–orbit coupling, zero-point energy or entropy. The periodic cell has 212 sites and one guest for every 1.10 nm² of the interface, 11.3 Å from its images. Its size is fixed, and its second interface, whose atoms are held, is 12.5 Å away across the CoSi2. The learned potential PET-MAD proposed forms at the interface from 60 starts. r²SCAN relaxed 7 of those forms, mostly the likeliest to be lowest. The perfect crystal, in a cell of 96 sites, was searched likewise. Throughout, the perfect crystal included, the guest replaces one Si atom. It may prefer another sort of site, which isn't compared here. A guest beside a vacancy wasn't tried, and a large one may lie lower there. Nor was it tried on the sites of the SiC or inside that, where it may lie lower. Relaxations ran to 0.015 eV/Å, looser than the program's default, on 4 k-points with a Gaussian smearing of 0.25 eV. Each energy is a single point on 25 k-points, at a smearing of 0.15 eV, with a search for lower electronic states, extrapolated to no smearing. In those the program solves a few k-points and interpolates to the rest, which isn't its default, and the search's trials take a coarser mesh. The other cells' meshes are about as dense. The other methods are such single points on r²SCAN's lowest structures, scaled to their own volume of CoSi2: PBEsol (390 eV, lengths × 0.9993) and RPBE (390 eV, lengths × 1.0144). Neighbours are an element's atoms up to 1.25 times as far as its nearest. A segregation energy is a form's energy less that of the guest's lowest form in the perfect crystal, so a negative one means that the interface binds it. Whether the guest would dissolve or precipitate isn't tested.", "known_errors": "In our tests on 6 cases at interfaces, twice the area moved the lowest segregation energy by 0.04 eV on average (8% of the mean size, and at most 0.11 eV), and the change in the work of separation by 0.07 eV on average (8% of the mean size, and at most 0.18 eV). Harder searches on other potentials found a form over 0.05 eV lower, in the bulk or at the interface, in none of 20 random cases, and on the faces in 4 of 20. None of those tests had a compound wire or SiO2. ", "lab_check": "Too few measurements could be compared to pass or fail our segregation energies at interfaces. Against the only one, a loosely measured enthalpy at Al's interface with Al₂O₃, r²SCAN bound the guest too weakly, by 57% of the measured size.", "clean_interface": {"method": "r²SCAN", "surface_cells_of_wire_and_partner": [9, 13], "angle_between_their_shortest_lattice_vectors_deg": 13.9, "wire_strain_percent": 0, "partner_principal_strains_percent": [1.5, 1.5], "wire_thickness_A": 12.5, "partner_thickness_A": 10.2, "wire_atoms_in_a_full_layer": 27, "wire_atoms_added_at_the_interface": 0, "wires_outer_layers": [{"atoms": 27, "spacing_from_the_partners_first_layer_A": 2.81}], "pairs_across_the_interface": {"Co-C": {"shortest_A": 3.48}, "Co-Si": {"shortest_A": 2.53, "within_2.84_A": {"pairs_per_nm2": 5.4, "mean_A": 2.58}}, "Si-C": {"shortest_A": 2.94}, "Si-Si": {"shortest_A": 2.36, "within_2.66_A": {"pairs_per_nm2": 8.2, "mean_A": 2.46}}}, "a_layer_of_the_wire": "It has 3 planes, over which its values are means. The outermost plane is 2.18 Å from the partner's first layer.", "work_of_separation_J_m2": 2.98, "work_of_parting_one_layer_within_the_wire_J_m2": 3.09, "found_by": "learned potentials' searches over translations and the number of the wire's formula units, with the lowest forms relaxed in r²SCAN. The orientation and termination were chosen, and the interface was kept sharp."}, "in_the_perfect_crystal": [{"form": "in place of Si", "r²SCAN": {"site_without_the_guest": {"neighbours": "4 Co at a mean 2.30 Å and 6 Si at a mean 2.66 Å", "Voronoi_volume_A3": 13.5}, "guest_off_that_site_A": 0.5, "guest_to_neighbours_A": {"Co": [1.9, 1.95, 1.96, 1.96], "Si": [2.38, 2.38, 2.39]}, "guest_Voronoi_volume_A3": 10.0, "largest_move_of_the_host_A": 0.6, "guest_Bader_charge_e": -0.94}}], "at_the_interface": [{"form": "in place of Si, 0.8 Å from the plane", "such_places_per_nm2": 2.72, "r²SCAN": {"site_without_the_guest": {"neighbours": "3 Co at a mean 2.25 Å, 4 Si at a mean 2.55 Å and 2 C at a mean 3.29 Å", "Voronoi_volume_A3": 13.8}, "guest_off_that_site_A": 0.61, "guest_to_neighbours_A": {"Co": [1.88, 1.97, 1.98], "Si": [1.95, 2.07]}, "guest_Voronoi_volume_A3": 9.9, "largest_move_of_the_host_A": 0.94, "guest_Bader_charge_e": -1.64, "segregation_energy_eV": -1.72}}, {"form": "in place of Si, 1.1 Å from the plane (the roomiest site)", "such_places_per_nm2": 2.72, "r²SCAN": {"site_without_the_guest": {"neighbours": "3 Co at a mean 2.28 Å and 4 Si at a mean 2.50 Å", "Voronoi_volume_A3": 14.6}, "guest_off_that_site_A": 0.53, "guest_to_neighbours_A": {"Si": [1.93, 2.06], "Co": [1.97, 2.11, 2.14]}, "guest_Voronoi_volume_A3": 11.0, "largest_move_of_the_host_A": 0.72, "guest_Bader_charge_e": -1.71, "segregation_energy_eV": -1.14}}, {"form": "off its site, 0.8 Å from the plane, with one Si site left empty 1.6 Å away", "such_places_per_nm2": 0.91, "r²SCAN": {"site_without_the_guest": {"neighbours": "4 Co at a mean 2.35 Å and 6 Si at a mean 2.64 Å", "Voronoi_volume_A3": 13.4}, "guest_off_that_site_A": 1.61, "guest_to_neighbours_A": {"Si": [1.91, 2.05, 2.08], "Co": [2.1, 2.13, 2.41]}, "guest_Voronoi_volume_A3": 10.5, "largest_move_of_the_host_A": 0.78, "guest_Bader_charge_e": -1.9, "segregation_energy_eV": -1.02}}, {"form": "in place of Si, 2.3 Å from the plane", "such_places_per_nm2": 0.91, "r²SCAN": {"site_without_the_guest": {"neighbours": "4 Co at a mean 2.29 Å and 6 Si at a mean 2.60 Å", "Voronoi_volume_A3": 12.8}, "guest_off_that_site_A": 0.93, "guest_to_neighbours_A": {"Co": [2.0, 2.03, 2.09, 2.14], "Si": [2.1, 2.13, 2.16]}, "guest_Voronoi_volume_A3": 9.7, "largest_move_of_the_host_A": 0.87, "guest_Bader_charge_e": -1.56, "segregation_energy_eV": -0.88}}, {"form": "off its site, 0.8 Å from the plane, with one Si site left empty 2.2 Å away", "such_places_per_nm2": 2.72, "r²SCAN": {"site_without_the_guest": {"neighbours": "3 Co at a mean 2.19 Å and 6 Si at a mean 2.68 Å", "Voronoi_volume_A3": 13.2}, "guest_off_that_site_A": 2.21, "guest_to_neighbours_A": {"Si": [1.91, 1.91, 1.93], "Co": [1.92, 2.05]}, "guest_Voronoi_volume_A3": 9.9, "largest_move_of_the_host_A": 0.91, "guest_Bader_charge_e": -2.3, "segregation_energy_eV": -0.86}}, {"form": "in place of Si, 2.5 Å from the plane", "such_places_per_nm2": 2.72, "r²SCAN": {"site_without_the_guest": {"neighbours": "4 Co at a mean 2.32 Å and 6 Si at a mean 2.61 Å", "Voronoi_volume_A3": 13.0}, "guest_off_that_site_A": 0.5, "guest_to_neighbours_A": {"Co": [2.01, 2.04, 2.06, 2.17], "Si": [2.1, 2.16, 2.17]}, "guest_Voronoi_volume_A3": 9.7, "largest_move_of_the_host_A": 0.94, "guest_Bader_charge_e": -1.51, "segregation_energy_eV": -0.69}}, {"form": "in place of Si, 2.5 Å from the plane (the tightest site)", "such_places_per_nm2": 0.91, "r²SCAN": {"site_without_the_guest": {"neighbours": "4 Co at a mean 2.31 Å and 6 Si at a mean 2.59 Å", "Voronoi_volume_A3": 12.8}, "guest_off_that_site_A": 0.47, "guest_to_neighbours_A": {"Co": [1.92, 2.07, 2.08], "Si": [2.33, 2.34, 2.44, 2.89, 2.9]}, "guest_Voronoi_volume_A3": 11.9, "largest_move_of_the_host_A": 0.21, "guest_Bader_charge_e": -0.88, "segregation_energy_eV": 0.8}}], "lowest_form": {"segregation_energy_eV": {"r²SCAN": -1.72, "PBEsol": -1.49, "RPBE": -1.52}, "agreement": "The methods agree on the sign. In r²SCAN, PBEsol and RPBE the interface binds the guest. They span 0.23 eV, or 13% of the largest."}, "cohesion": {"method": "The cell is parted between its two materials by 13 Å of vacuum, with a dipole correction, and relaxed. The change in the work of separation is the guest's energy on the faces less that in its lowest form at the interface (Rice and Wang's measure), so a positive one strengthens it and a negative one embrittles it. This is ideal brittle parting, with no plasticity, and it matters only as far as the guest gathers there. r²SCAN relaxed 8 of the potential's forms on the faces. The two materials stay joined at the cell's second interface.", "lab_check": "This sort missed its lab check, of the sign of a guest's effect on adhesion. With the guest in the lowest form that counted on either face, r²SCAN (in some cases r²SCAN+rVV10) had the right sign in 12 of 13 cases where it lowers a measured adhesion, and in 6 of 11 where it raises one (3 of 11 before we found values on oxides' faces unsound, and stopped counting them). With the guest kept on the wire's face those were 9 of 13 and 9 of 11. Most of the measurements are loose, and a bare face can be far more reactive than a real one.", "doubts": ["Some of these results are doubtful; see the notes after them."], "with_the_guest_on_the_face_of_the_wire": {"form": "in place of Si, 0.5 Å beneath the outermost plane of the face of CoSi2, though open to the vacuum", "r²SCAN": {"site_without_the_guest": {"neighbours": "3 Co at a mean 2.27 Å and 3 Si at a mean 2.62 Å"}, "guest_off_that_site_A": 0.58, "guest_to_neighbours_A": {"Co": [1.85, 1.93, 1.94], "Si": [2.22, 2.23]}, "largest_move_of_the_host_A": 0.46, "guest_Bader_charge_e": -1.04, "change_in_work_function_eV": -0.07, "segregation_energy_eV": -0.85}, "change_in_work_of_separation_eV_per_guest": {"r²SCAN": 0.87, "PBEsol": 0.76, "RPBE": 0.75}, "at_this_coverage": {"r²SCAN": {"J_m2": 0.13, "percent_of_the_clean_work": 4.2}}, "agreement": "The methods agree on the sign. In r²SCAN, PBEsol and RPBE it raises the work of this parting, which isn't the easiest. They span 0.12 eV, or 14% of the largest."}, "with_the_guest_on_the_face_of_the_other_material": {"form": "0.8 Å beyond the outermost plane of the face of SiC, with one Si site left empty on the other face", "r²SCAN": {"site_without_the_guest": {"neighbours": "3 Co at a mean 2.27 Å and 3 Si at a mean 2.62 Å"}, "guest_to_neighbours_A": {"C": [1.67], "Si": [1.93, 1.93, 1.94]}, "largest_move_of_the_host_A": 0.29, "guest_Bader_charge_e": -1.69, "change_in_work_function_eV": -1.02, "segregation_energy_eV": -1.0}, "change_in_work_of_separation_eV_per_guest": {"r²SCAN": 0.72, "PBEsol": 0.39, "RPBE": 0.36}, "at_this_coverage": {"r²SCAN": {"J_m2": 0.1, "percent_of_the_clean_work": 3.5}}, "agreement": "The methods agree on the sign. In r²SCAN, PBEsol and RPBE it raises the work of separation of the interface. They span 0.36 eV, or 50% of the largest."}, "notes_on_the_results": {"doubts": ["In r²SCAN, PBEsol and RPBE, on the faces, the cell without the guest is magnetic, and the guest can change its moments."]}}, "structure": {"about": "The lowest form at the interface, relaxed in r²SCAN, in Å, from the guest outwards. The interface is normal to z.", "cell": [[11.276, 0.0, 0.0], [-5.638, 9.765, 0.0], [0.0, 0.0, 22.622]], "atoms": "C 0.00 0.00 0.00; Co 0.94 1.38 -0.87; Si 0.51 0.08 1.88; Co -1.74 0.87 -0.28; Co -0.79 -1.73 -0.55; Si 1.10 -0.78 -1.57; C -1.17 0.61 2.58; Si 3.08 0.41 -0.35; Si -2.43 -0.59 1.91; C 1.03 -1.63 2.51; Si -2.63 -0.75 -1.63; Si 1.11 -3.00 -0.24; Si -0.70 2.63 -1.75; C 1.83 1.33 2.51; Si -0.28 -2.84 1.89; Si -1.68 2.33 1.91; Co 2.93 -1.84 -0.74; Si -0.73 -1.77 -3.10; Si 1.16 1.47 -3.20; Si 1.17 3.61 -0.36; Si 1.40 3.10 1.93; Si 2.76 -2.15 1.75; C -2.02 -2.37 2.54; Si -2.76 -2.94 -0.28; Si -2.44 3.26 -0.27; Co 1.15 -0.69 -3.85; Si 3.57 0.81 1.92; Si 2.99 2.52 -1.67; Si -4.23 0.62 -0.26; Si -0.71 -3.94 -1.63; C -0.35 3.57 2.51; Si -2.56 1.48 -3.30; Si -1.19 0.60 4.45; Co -2.59 -0.68 -3.89; Si 3.04 -1.78 -3.15; Co -0.71 2.57 -3.99; Si 1.01 -1.66 4.39; Si -0.70 0.36 -4.78; C 4.08 -0.94 2.46; Co -0.77 4.76 -0.79; C -4.18 -0.22 2.55; Co -4.60 -1.64 -0.74; Si 1.83 1.33 4.41; C -3.41 2.84 2.51; Si 4.83 -0.71 -1.70; C -0.73 -1.15 5.02; Si -4.66 1.52 1.93; Si 3.05 -3.95 -1.70; C 0.09 -4.64 2.50; Si -3.30 -3.66 1.93; C 0.10 1.85 5.05; Si -2.04 -2.40 4.43; Si -4.48 2.60 -1.71; C 2.29 -0.42 5.02; C 3.14 -3.94 2.41; Co -0.71 -3.92 -3.92; Co 3.02 2.56 -3.95; Si 1.16 -2.84 -4.72; Si 3.04 0.40 -4.74; Si 4.87 -2.84 -0.30; Si -0.34 3.59 4.41; C 2.73 4.34 2.53; Si -4.50 -1.76 -3.14; Si -0.72 4.75 -3.18; C -2.94 1.09 5.02; Si 4.03 -0.94 4.37; Si -4.22 -0.20 4.43; Si -2.61 -2.83 -4.76; Si 1.17 3.67 -4.77; C 1.42 -3.42 5.00; Si -3.39 2.84 4.40; Si -3.86 4.60 1.75; Si 5.85 -1.48 1.80; Co -4.27 4.60 -0.68; Si 1.22 -0.65 -6.17; Co 3.05 -3.94 -3.96; Co 4.93 -0.68 -3.98; Si 0.11 -4.66 4.40; Co -4.43 2.58 -3.93; C 3.14 2.58 5.02; Si -4.45 0.40 -4.78; Si -2.58 3.67 -4.78; Co -6.30 1.47 -1.04; C -3.79 -1.95 5.02; Si 3.14 -3.93 4.33; C -1.61 -4.17 5.03; Si 2.72 4.34 4.42; Si -2.56 -0.68 -6.25; C -2.08 4.09 5.00; Si -0.67 2.49 -6.28; Si 4.88 -4.48 1.77; Si -0.75 -1.15 6.90; C 0.98 4.83 5.03; Co -0.62 0.29 -7.11; C -6.39 2.05 2.52; Si 0.08 1.86 6.93; C 4.45 -2.70 4.99; Si -4.45 4.75 -3.15; Si 2.26 -0.42 6.92; Si -6.35 1.50 -3.27; C 5.32 0.31 5.02; Si -6.39 3.67 -0.37; Si -0.78 -3.91 -6.23; Si 3.05 2.58 -6.23; Si 4.93 -2.84 -4.75; C 6.21 -3.23 2.48; C 0.52 0.12 7.56; Si -2.96 1.08 6.90; Co 1.16 -2.80 -7.03; Co 3.10 0.45 -7.07; Si 1.42 -3.42 6.90; C -2.50 -0.68 7.45; C -5.11 3.33 5.03; Si 6.73 -3.89 -1.67; Si 3.05 -3.93 -6.22; Si 3.14 2.58 6.92; Si -6.40 2.06 4.42; Si -6.81 3.83 1.94; C -1.68 2.34 7.52; Si 5.02 -0.62 -6.28; Co 1.20 3.63 -7.10; C -0.31 -2.89 7.52; Si -4.50 2.59 -6.21; Co -2.68 -2.84 -7.11; Si -3.79 -1.95 6.90; Si 1.20 1.47 -7.92; Si -0.78 -1.89 -7.91; Si 6.19 -3.20 4.38; Si -1.60 -4.17 6.93; C 1.41 3.10 7.54; Si -2.09 4.09 6.90; C 2.71 -2.18 7.53; Si 3.10 -1.74 -7.52; Co -4.36 0.51 -7.11; C 3.56 0.83 7.53; Co -2.62 3.62 -7.09; Si -2.39 1.46 -7.91; Si 0.98 4.85 6.93; Si 4.44 -2.70 6.89; Si 5.30 0.29 6.92; Si -6.35 3.66 -4.73; Co 6.79 -3.92 -3.94; Si -0.71 4.70 -7.53; C -4.70 1.54 7.56; C -3.32 -3.69 7.56; Co 4.99 -2.85 -7.07; Si -4.48 -1.62 -7.90; Si -5.11 3.32 6.93; Si -0.51 0.10 -9.38; Si 0.48 0.18 9.48; Co -8.26 4.74 -1.06; C 5.75 -1.47 7.52; C -3.81 4.59 7.54; Si -2.51 -0.68 9.30; Si -0.32 -2.83 9.42; Si -1.75 2.30 9.42; Si 1.04 -3.02 -9.34; Si 3.11 0.51 -9.36; C 4.86 -4.44 7.53; Si -4.52 4.78 -7.54; Si 1.38 3.10 9.42; Si 6.83 -3.96 -6.22; Si 2.73 -2.16 9.44; Si -8.25 4.74 -3.28; Si 3.54 0.81 9.42; Si 1.34 3.63 -9.36; C -1.34 0.59 10.04; C 1.01 -1.56 10.00; Si -2.84 -2.80 -9.38; Co -6.39 3.66 -7.06; Si -6.28 1.50 -7.91; Si -2.26 3.57 -9.34; Co 2.88 -1.79 -9.68; Si -4.19 0.67 -9.38; C 1.83 1.40 10.10; C -2.00 -2.33 10.04; Co 1.21 1.40 -10.34; C -0.39 3.52 9.97; Co -0.95 -2.22 -10.30; Co -1.96 1.45 -10.30; Si -3.27 -3.70 9.48; Si -4.75 1.49 9.48; C 4.06 -0.93 9.97; C -6.83 3.82 7.53; Si 4.95 -2.58 -9.34; C -4.20 -0.29 10.04; Si 1.10 -1.08 -10.80; C -3.51 2.82 10.00; C 0.06 -4.62 9.97; Si 5.80 -1.50 9.42; Si -2.51 -0.68 -10.86; Si -3.85 4.60 9.44; C 3.12 -3.93 10.08; Si -0.44 3.07 -10.85; C 2.75 4.29 10.10; Co -4.64 -1.26 -10.30; Co -4.24 4.55 -9.68; Si 4.86 -4.47 9.44; Si -0.31 -4.35 -10.85; Si 3.12 2.58 -10.97; Si 3.12 -3.93 -10.62; Si 4.48 -0.75 -10.85; Si -3.97 2.65 -10.80; Si -6.35 3.60 -9.36; Co 5.10 -4.79 -9.68; Co -6.17 1.51 -10.34; C -6.48 2.05 10.10; C 6.24 -3.29 10.00; Si -6.83 3.83 9.42; Si -8.21 4.77 -7.91; Si 6.61 -3.60 -10.80; Co -8.21 4.83 -10.34"}, "run_times": ["relaxations with the learned potential PET-MAD, which propose the guest's sites, 3 runs (96 to 212 atoms): 161 to 887 s each on 16 vCPUs (AMD EPYC, Intel Xeon).", "r²SCAN relaxation, 21 runs (96 to 212 atoms): 70 to 2,293 s each on 8 vCPUs (AMD EPYC, Intel Xeon).", "r²SCAN single point, with a search for lower electronic states, in the DFT code, 2 runs (96 atoms): 477 to 619 s each on 8 vCPUs (AMD EPYC).", "PBEsol stresses of the perfect crystal, for its lattice, in the DFT code (3 atoms): 6 s on 16 vCPUs (AMD EPYC).", "PBEsol single point, with a search for lower electronic states, in the DFT code, 2 runs (96 atoms): 176 to 305 s each on 8 vCPUs (AMD EPYC, Intel Xeon).", "RPBE stresses of the perfect crystal, for its lattice, in the DFT code (3 atoms): 6 s on 16 vCPUs (AMD EPYC).", "RPBE single point, with a search for lower electronic states, in the DFT code, 2 runs (96 atoms): 157 to 163 s each on 8 vCPUs (AMD EPYC).", "r²SCAN single point, with a search for lower electronic states, in the DFT code (212 atoms): 862 s on 16 vCPUs (AMD EPYC).", "r²SCAN single point, with a search for lower electronic states, in the DFT code, 11 runs (212 atoms): 38 to 118 s each on one H100.", "PBEsol single point, with a search for lower electronic states, in the DFT code, 3 runs (212 atoms): 24 to 66 s each on one H100.", "PBEsol single point, with a search for lower electronic states, in the DFT code (212 atoms): 337 s on 16 vCPUs (AMD EPYC).", "RPBE single point, with a search for lower electronic states, in the DFT code, 3 runs (212 atoms): 30 to 53 s each on one H100.", "RPBE single point, with a search for lower electronic states, in the DFT code (212 atoms): 403 s on 16 vCPUs (AMD EPYC).", "r²SCAN relaxation (212 atoms): 798 s on 16 vCPUs (AMD EPYC).", "r²SCAN relaxation, 17 runs (212 atoms): 18 to 36 s each on one H100.", "r²SCAN single point, with a search for lower electronic states, in the DFT code, 2 runs (212 atoms): 37 to 103 s each on one H200.", "r²SCAN relaxation (212 atoms): 20 s on one H200.", "PBEsol single point, with a search for lower electronic states, in the DFT code (212 atoms): 22 s on one H200.", "RPBE single point, with a search for lower electronic states, in the DFT code (212 atoms): 21 s on one H200."]}